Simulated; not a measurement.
{"formula": "MnB4", "space_group": "P2_1/c", "property": "relaxed structure and ground state", "method": {"name": "PBE+D3", "program": "dft", "in_general": "The crystal is relaxed with density functional theory in a plane-wave PAW code, using PBE+D3, with spin. That is PBE, a GGA functional, with the D3(BJ) correction for dispersion forces. DFT starts from a learned potential's guess (PET-MAD or PET-OMat) where that lies near the starting structure, and from the starting structure too where the guess goes far. A few collinear magnetic orders are tried wherever a moment survives, and the relaxation keeps the starting symmetry unless such an order lowers it. All this is at 0 K, for perfectly ordered crystals, without zero-point energy, spin–orbit coupling or a Hubbard U."}, "structure": {"cell": {"a": 5.386, "b": 5.326, "c": 5.42, "beta": 114.76}, "sites": [["Mn", "4e", 0.2296, 0.0006, 0.223], ["B", "4e", 0.1354, 0.6868, 0.3616], ["B", "4e", 0.1715, 0.1293, 0.8233], ["B", "4e", 0.3367, 0.6294, 0.1578], ["B", "4e", 0.3714, 0.1814, 0.624]], "relaxed_in": "PBE+D3", "starting_structure": "a calculated one from the Materials Project", "before_relaxation": {"space_group": "P2_1/c", "cell": {"a": 5.422, "b": 5.327, "c": 5.455, "beta": 114.82}, "sites": [["Mn", "4e", 0.2287, 0.0006, 0.2223], ["B", "4e", 0.1352, 0.6871, 0.362], ["B", "4e", 0.1707, 0.1299, 0.8244], ["B", "4e", 0.3367, 0.6293, 0.1582], ["B", "4e", 0.3706, 0.1814, 0.6255]]}}, "values": {"volume_Å3_per_atom": 7.06, "density_g_per_cm3": 4.62, "formation_energy_eV_per_atom": -0.331, "band_gap_eV": 0.0, "magnetic_order": "none"}, "notes_on_the_results": {"notes": ["Relaxed MnB₄: space group P2_1/c, 20 atoms in the primitive cell, 7.06 Å³ per atom, 4.62 g/cm³", "Neighbours: Mn has 12 B at 1.98 to 2.29 Å and 1 Mn at 2.64 Å. B1 has 4 B at 1.72 to 1.87 Å and 3 Mn (1 at 1.98, 1 at 2.06 and 1 at 2.07 Å). B2 has 5 B at 1.72 to 2.04 Å and 3 Mn (1 at 2.10, 1 at 2.17 and 1 at 2.18 Å). B3 has 5 B at 1.68 to 2.04 Å and 3 Mn (1 at 2.13, 1 at 2.25 and 1 at 2.29 Å). B4 has 4 B at 1.68 to 1.84 Å and 3 Mn (1 at 2.02, 1 at 2.18 and 1 at 2.20 Å).", "DFT ends in this structure both from the starting structure and from a learned potential's guess.", "Formation energy: −0.331 eV per atom, from antiferromagnetic γ-Mn (space group I4/mmm, not its usual form) and α-rhombohedral B (space group R-3m).", "Magnetism: no moments. No lower state came from starting with parallel or opposed spins.", "Band gap (PBE+D3): none, as the valence and conduction bands overlap, by at least 0.08 eV. The density of states at the Fermi level, averaged over about 0.1 eV, is 0.03 per eV per atom."]}, "run_times": {"this_calculation": ["PBE+D3 single point, 5 runs (20 atoms): from 7 s (252 k-points, light settings) to 14 s (72 k-points, spin-polarised) on 4 vCPUs (AMD EPYC), summing to 51 s.", "PBE+D3 single point, 16 runs: from 6 s (20 atoms, 252 k-points, spin-polarised, light settings) to 29 s (40 atoms, 120 k-points, spin-polarised, light settings) on 16 vCPUs, summing to 3.1 min.", "PBE+D3 relaxation, 2 runs (20 atoms): 4 s (5×5×5 k-mesh, 6 steps) and 8 s (256 k-points, 10 steps) on 16 vCPUs (AMD EPYC).", "PBE+D3 single point with band energies, 4 runs (20 atoms, 300 k-points): from 4 s (bands at 37 k-points) to 31 s (bands at 1,531 k-points) on 16 vCPUs (AMD EPYC), summing to 57 s.", "s-dftd3, D3 dispersion energies at several volumes (20 atoms): 2 s on 4 vCPUs (AMD EPYC).", "Together these used 72 vCPU-minutes."]}}